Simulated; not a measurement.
{"formula": "Dy2Co(SO4)2(TeO3)2", "space_group": "P-1", "property": "infrared spectrum", "method": {"name": "r²SCAN+U (U = 2.3 eV on Co), from the harmonic vibrations at Γ and the Born charges, with those charges from Berry phases, and with the electronic permittivity in HSE06", "program": "our DFT code", "known_error": "In our tests of r²SCAN on 200 measured infrared and Raman lines of 41 crystals, half of the frequencies were within 1.6% and nine in ten within 7%, soft ones worst, but no intensity was compared with a measurement; none of those tests used our PAW files with 4f in the core or was on a magnet."}, "notes": ["In our tests HSE06's electronic permittivity was 5% below the measured one in MnO, and 7 to 25% below PBEsol+U's in four oxides.", "By symmetry, the optical modes are 30Ag, seen in Raman spectra alone; and 30Au, seen in infrared spectra alone.", "Only a few kinds of bond are examined in naming a mode's motion, so it may also stretch others.", "The lines are at their harmonic, transverse frequencies. Stability away from Γ wasn't calculated. Intensities are areas, averaged over directions and for a mole of the formula as it's written. A relative one has the largest as 100, and is null where symmetry forbids the line. Only the main shares of the kinetic energy are given.", "The values leave out spin–orbit coupling.", "The remaining notes are on the crystal's structure and ground state.", "Dy is calculated as trivalent, with its 4f electrons held in the core, so their moment and levels are left out. Its PAW file is pslibrary's, regenerated with an added f projector that was set by agreement with VASP.", "VASP's runs for spin–orbit coupling didn't start from the ground state's filling of the orbitals, and with a U they may have ended in others.", "In our tests on oxides, the gap in r²SCAN with a U missed measured ones by 0.5 eV on average, and was about as often too wide as too narrow.", "The ground state's values with spin–orbit coupling are our DFT code's without it, plus the changes that VASP finds in r²SCAN+U, since our DFT code can't add it with our PAW files that hold 4f electrons in the core.", "r²SCAN+U can choose the wrong magnetic order, or give one to a crystal that really has none."], "caution": "Some of these results are doubtful; see the notes after them.", "values": {"infrared_active_lines": 30, "strongest_line_cm-1": 1162, "its_intensity_km_per_mol": 2274, "total_intensity_km_per_mol": 14147, "highest_polar_longitudinal_frequency_cm-1": 1228, "lines": [{"frequency_cm-1": 64, "symmetry": "Ag", "relative_intensity": null, "raman_active": true, "kinetic_energy": "O 50%, Dy 33%"}, {"frequency_cm-1": 86, "symmetry": "Ag", "relative_intensity": null, "raman_active": true, "kinetic_energy": "Te 43%, Dy 37%, O 16%"}, {"frequency_cm-1": 94, "symmetry": "Au", "relative_intensity": 0, "raman_active": false, "kinetic_energy": "O 59%, Te 16%"}, {"frequency_cm-1": 99, "symmetry": "Ag", "relative_intensity": null, "raman_active": true, "kinetic_energy": "Te 64%, Dy 19%, O 17%"}, {"frequency_cm-1": 103, "symmetry": "Au", "relative_intensity": 1, "raman_active": false, "kinetic_energy": "Te 42%, Dy 34%, O 16%"}, {"frequency_cm-1": 117, "symmetry": "Ag", "relative_intensity": null, "raman_active": true, "kinetic_energy": "O 59%, Dy 32%"}, {"frequency_cm-1": 125, "symmetry": "Au", "relative_intensity": 4, "raman_active": false, "kinetic_energy": "O 49%, Dy 17%"}, {"frequency_cm-1": 134, "symmetry": "Ag", "relative_intensity": null, "raman_active": true, "kinetic_energy": "Dy 60%, Te 23%"}, {"frequency_cm-1": 138, "symmetry": "Au", "relative_intensity": 4, "raman_active": false, "kinetic_energy": "O 35%, Dy 35%, Co 19%"}, {"frequency_cm-1": 144, "symmetry": "Ag", "relative_intensity": null, "raman_active": true, "kinetic_energy": "O 59%, Te 18%"}, {"frequency_cm-1": 156, "symmetry": "Ag", "relative_intensity": null, "raman_active": true, "kinetic_energy": "O 68%, Te 16%"}, {"frequency_cm-1": 160, "symmetry": "Au", "relative_intensity": 9, "raman_active": false, "kinetic_energy": "O 50%, Co 17%"}, {"frequency_cm-1": 164, "symmetry": "Au", "relative_intensity": 8, "raman_active": false, "kinetic_energy": "O 42%, Te 26%, Dy 16%"}, {"frequency_cm-1": 165, "symmetry": "Ag", "relative_intensity": null, "raman_active": true, "kinetic_energy": "Dy 38%, O 36%, Te 18%"}, {"frequency_cm-1": 171, "symmetry": "Ag", "relative_intensity": null, "raman_active": true, "kinetic_energy": "O 35%, Te 31%, Dy 28%"}, {"frequency_cm-1": 174, "symmetry": "Au", "relative_intensity": 8, "raman_active": false, "kinetic_energy": "O 63%, Co 17%"}, {"frequency_cm-1": 186, "symmetry": "Ag", "relative_intensity": null, "raman_active": true, "kinetic_energy": "O 55%, Dy 23%"}, {"frequency_cm-1": 187, "symmetry": "Au", "relative_intensity": 10, "raman_active": false, "kinetic_energy": "O 46%, Dy 23%"}, {"frequency_cm-1": 195, "symmetry": "Au", "relative_intensity": 4, "raman_active": false, "kinetic_energy": "O 66%, Co 22%"}, {"frequency_cm-1": 196, "symmetry": "Ag", "relative_intensity": null, "raman_active": true, "kinetic_energy": "O 69%, S 24%", "motion": "shifts SO₄ groups"}, {"frequency_cm-1": 204, "symmetry": "Au", "relative_intensity": 7, "raman_active": false, "kinetic_energy": "O 50%, Co 24%, Te 16%"}, {"frequency_cm-1": 219, "symmetry": "Au", "relative_intensity": 10, "raman_active": false, "kinetic_energy": "O 50%, Co 25%"}, {"frequency_cm-1": 228, "symmetry": "Ag", "relative_intensity": null, "raman_active": true, "kinetic_energy": "O 89%", "motion": "turns SO₄ groups"}, {"frequency_cm-1": 230, "symmetry": "Ag", "relative_intensity": null, "raman_active": true, "kinetic_energy": "O 97%"}, {"frequency_cm-1": 247, "symmetry": "Au", "relative_intensity": 20, "raman_active": false, "kinetic_energy": "O 59%, Co 32%"}, {"frequency_cm-1": 250, "symmetry": "Au", "relative_intensity": 3, "raman_active": false, "kinetic_energy": "O 80%"}, {"frequency_cm-1": 269, "symmetry": "Ag", "relative_intensity": null, "raman_active": true, "kinetic_energy": "O 82%"}, {"frequency_cm-1": 271, "symmetry": "Au", "relative_intensity": 12, "raman_active": false, "kinetic_energy": "O 58%, Co 38%"}, {"frequency_cm-1": 297, "symmetry": "Au", "relative_intensity": 19, "raman_active": false, "kinetic_energy": "O 70%, Co 19%"}, {"frequency_cm-1": 314, "symmetry": "Ag", "relative_intensity": null, "raman_active": true, "kinetic_energy": "O 95%"}, {"frequency_cm-1": 370, "symmetry": "Ag", "relative_intensity": null, "raman_active": true, "kinetic_energy": "O 93%"}, {"frequency_cm-1": 378, "symmetry": "Au", "relative_intensity": 8, "raman_active": false, "kinetic_energy": "O 92%"}, {"frequency_cm-1": 414, "symmetry": "Au", "relative_intensity": 6, "raman_active": false, "kinetic_energy": "O 92%"}, {"frequency_cm-1": 419, "symmetry": "Ag", "relative_intensity": null, "raman_active": true, "kinetic_energy": "O 96%"}, {"frequency_cm-1": 426, "symmetry": "Au", "relative_intensity": 9, "raman_active": false, "kinetic_energy": "O 94%", "motion": "bends SO₄ groups"}, {"frequency_cm-1": 435, "symmetry": "Ag", "relative_intensity": null, "raman_active": true, "kinetic_energy": "O 98%", "motion": "bends SO₄ groups"}, {"frequency_cm-1": 459, "symmetry": "Ag", "relative_intensity": null, "raman_active": true, "kinetic_energy": "O 94%"}, {"frequency_cm-1": 476, "symmetry": "Au", "relative_intensity": 31, "raman_active": false, "kinetic_energy": "O 85%"}, {"frequency_cm-1": 485, "symmetry": "Au", "relative_intensity": 2, "raman_active": false, "kinetic_energy": "O 98%", "motion": "bends SO₄ groups"}, {"frequency_cm-1": 485, "symmetry": "Ag", "relative_intensity": null, "raman_active": true, "kinetic_energy": "O 99%", "motion": "bends SO₄ groups"}, {"frequency_cm-1": 586, "symmetry": "Au", "relative_intensity": 9, "raman_active": false, "kinetic_energy": "O 76%, S 24%", "motion": "bends SO₄ groups"}, {"frequency_cm-1": 593, "symmetry": "Ag", "relative_intensity": null, "raman_active": true, "kinetic_energy": "O 76%, S 24%", "motion": "bends SO₄ groups"}, {"frequency_cm-1": 598, "symmetry": "Au", "relative_intensity": 12, "raman_active": false, "kinetic_energy": "O 77%, S 22%", "motion": "bends SO₄ groups"}, {"frequency_cm-1": 600, "symmetry": "Ag", "relative_intensity": null, "raman_active": true, "kinetic_energy": "O 79%, S 21%", "motion": "bends SO₄ groups"}, {"frequency_cm-1": 635, "symmetry": "Au", "relative_intensity": 67, "raman_active": false, "kinetic_energy": "O 90%", "motion": "stretches Te–O"}, {"frequency_cm-1": 647, "symmetry": "Ag", "relative_intensity": null, "raman_active": true, "kinetic_energy": "O 89%", "motion": "stretches Te–O"}, {"frequency_cm-1": 660, "symmetry": "Au", "relative_intensity": 17, "raman_active": false, "kinetic_energy": "O 76%, S 23%", "motion": "bends SO₄ groups"}, {"frequency_cm-1": 661, "symmetry": "Ag", "relative_intensity": null, "raman_active": true, "kinetic_energy": "O 78%, S 22%", "motion": "bends SO₄ groups"}, {"frequency_cm-1": 702, "symmetry": "Au", "relative_intensity": 53, "raman_active": false, "kinetic_energy": "O 91%", "motion": "stretches Te–O"}, {"frequency_cm-1": 714, "symmetry": "Ag", "relative_intensity": null, "raman_active": true, "kinetic_energy": "O 92%", "motion": "stretches Te–O"}, {"frequency_cm-1": 766, "symmetry": "Au", "relative_intensity": 23, "raman_active": false, "kinetic_energy": "O 94%", "motion": "stretches Te–O"}, {"frequency_cm-1": 781, "symmetry": "Ag", "relative_intensity": null, "raman_active": true, "kinetic_energy": "O 94%", "motion": "stretches Te–O"}, {"frequency_cm-1": 997, "symmetry": "Au", "relative_intensity": 16, "raman_active": false, "kinetic_energy": "O 93%", "motion": "stretches S–O"}, {"frequency_cm-1": 1010, "symmetry": "Ag", "relative_intensity": null, "raman_active": true, "kinetic_energy": "O 98%", "motion": "stretches S–O symmetrically"}, {"frequency_cm-1": 1063, "symmetry": "Au", "relative_intensity": 53, "raman_active": false, "kinetic_energy": "O 65%, S 35%", "motion": "stretches S–O antisymmetrically"}, {"frequency_cm-1": 1095, "symmetry": "Ag", "relative_intensity": null, "raman_active": true, "kinetic_energy": "O 60%, S 40%", "motion": "stretches S–O antisymmetrically"}, {"frequency_cm-1": 1133, "symmetry": "Au", "relative_intensity": 97, "raman_active": false, "kinetic_energy": "O 57%, S 43%", "motion": "stretches S–O antisymmetrically"}, {"frequency_cm-1": 1137, "symmetry": "Ag", "relative_intensity": null, "raman_active": true, "kinetic_energy": "O 57%, S 43%", "motion": "stretches S–O antisymmetrically"}, {"frequency_cm-1": 1148, "symmetry": "Ag", "relative_intensity": null, "raman_active": true, "kinetic_energy": "O 56%, S 44%", "motion": "stretches S–O antisymmetrically"}, {"frequency_cm-1": 1162, "symmetry": "Au", "relative_intensity": 100, "raman_active": false, "kinetic_energy": "O 55%, S 45%", "motion": "stretches S–O antisymmetrically"}]}, "structure": {"cell": {"a": 5.258, "b": 7.797, "c": 8.08, "alpha": 64.59, "beta": 72.83, "gamma": 85.89}, "sites": [["Dy", "2i", 0.0795, 0.2512, 0.5183], ["Co", "1a", 0, 0, 0], ["Te", "2i", 0.4845, 0.7262, 0.1619], ["S", "2i", 0.2338, 0.7546, 0.7485], ["O", "2i", 0.0941, 0.5936, 0.7549], ["O", "2i", 0.1305, 0.7746, 0.929], ["O", "2i", 0.1787, 0.9251, 0.5858], ["O", "2i", 0.2494, 0.5603, 0.3967], ["O", "2i", 0.2521, 0.9221, 0.1699], ["O", "2i", 0.2759, 0.1945, 0.7484], ["O", "2i", 0.4777, 0.2703, 0.2874]], "relaxed_in": "r²SCAN+U (U = 2.3 eV on Co)", "starting_structure": "a calculated one from the Materials Project"}, "ground_state": {"method": "r²SCAN+U", "program": "our DFT code", "energy_above_hull_meV_per_atom": 0, "magnetic_order_without_4f_moments": "ferromagnetic", "kind_of_order_is_decided_in_this_method": false}, "notes_on_the_results": {"notes": ["The second strongest line, at 1133 cm⁻¹, is 97% as strong as the strongest, so a small error could make them change places.", "The Born charges, as means over directions and each element's atoms, are 4.11 for Dy, 2.25 for Co, 3.40 for Te, 3.84 for S and −1.78 for O. A line's dipole needn't follow from the mean Born charges, since their principal values run from 2.34 to 4.09 for Te and from −3.38 to −0.89 for O.", "The remaining notes are on the crystal's structure and ground state.", "The magnetic order is undecided, since the lowest states are too close to rank with confidence."]}, "run_times": {"this_property": ["Our DFT code, r²SCAN+U finite-difference Γ-point phonons with their ground state (21 atoms, 45 k-points, spin-polarised): 77 min on 16 vCPUs (Intel Xeon).", "Our DFT code, r²SCAN+U single point with Berry-phase polarisation, 64 runs (21 atoms, 45 k-points, spin-polarised): 13 to 41 s each on 16 vCPUs, summing to 24 min.", "Our DFT code, HSE06 single point (21 atoms, 12 k-points, spin-polarised): 3.5 min on 16 vCPUs (AMD EPYC).", "Our DFT code, HSE06 DFPT permittivity and Born charges with their ground state (21 atoms, 12 k-points, spin-polarised): 15 min on 16 vCPUs (AMD EPYC).", "Together these used 32 vCPU-hours."]}}